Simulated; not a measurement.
{"formula": "MgZnSe2", "space_group": "P-4m2", "property": "point defect", "of": {"defect": "Zn vacancy"}, "method": {"name": "HSE06 supercell at one k-point, with the atoms relaxed from where r²SCAN+rVV10 left them after a search in PBEsol, and corrected for its size, with r²SCAN+rVV10's changes of energy in a larger supercell of 96 atoms", "program": "VASP 6.6.1, with our DFT code for the band gap and the permittivities, and pydefect 0.10.1 for the correction", "known_error": "This sort of defect wasn't checked systematically, but donors' levels deeper than 0.1 eV were 0.3 eV from measured ones on average, and anion vacancies' 0.5 eV; it binds localised holes less deeply than our study in r²SCAN, by up to 2 eV in the widest gaps; those tests had no larger supercell and no relaxation in the hybrid."}, "notes": ["Charges from +4 to −2 were calculated, in a supercell of 48 atoms whose images lie 10.8 Å apart. There, at one mean-value k-point, away from Γ, VASP relaxed 41 defect structures with PBEsol, and then, with r²SCAN+rVV10, the best at each charge that the defect held. A relaxation stops, often at its first step in the second functional, once it is predicted to gain under 4 meV more in the first or 8 meV in the second, and that gain is counted. One that runs out of steps may have up to 50 meV left. The size correction (after Kumagai and Oba) uses a static permittivity of 7.8 to 8.1 by axis.", "The remaining notes are on the crystal's structure and ground state.", "The gap in r²SCAN+rVV10 is typically 20 to 30% too narrow, by our tests."], "caution": "Some of these results are doubtful; see the notes after them.", "structure": {"cell": {"a": 4.08, "c": 5.817}, "sites": [["Mg", "1a", 0, 0, 0], ["Zn", "1c", 0.5, 0.5, 0.5], ["Se", "2g", 0, 0.5, 0.2629]], "relaxed_in": "r²SCAN+rVV10", "starting_structure": "an ordered model of a disordered alloy, made by putting other elements into a structure from the Materials Project or the Crystallography Open Database and relaxing it with the learned potential PET-OMat"}, "values": {"host_band_gap_eV": 2.94, "stable_charges": null, "transition_levels": [{"charges": "+2/-1", "above_valence_band_eV": null, "below_conduction_band_eV": null}, {"charges": "-1/-2", "above_valence_band_eV": 1.06, "below_conduction_band_eV": 1.88}], "capture_of_a_carrier": {"charge_before": -1, "captures": "electron", "zero_phonon_line_eV": 1.88, "relaxation_energy_eV": 0.46, "mean_phonon_energy_meV": 27, "huang_rhys_factor": 17.3, "classical_barrier_to_nonradiative_capture_eV": 1.09, "emission_peak_if_radiative_eV": 1.42, "emission_width_at_300_K_eV": 0.38}}, "ground_state": {"method": "r²SCAN+rVV10", "program": "our DFT code", "energy_above_hull_meV_per_atom": 30, "magnetic_order": "none"}, "notes_on_the_results": {"notes": ["VASP then relaxed the perfect cell and eight of the defect's structures in HSE06, on the same lattice but without dispersion forces. The perfect cell's atoms moved by up to 0.01 Å, which gained 0.00 eV, and the defect's structures were given the same moves beforehand. The valence-band top is the perfect cell's highest level, moved by r²SCAN's step from its k-point to the true top, and the gap of 2.9 eV is HSE06's by our DFT code.", "With r²SCAN+rVV10, VASP also relaxed the states that are stable or nearly so in a larger supercell, of 96 atoms whose images lie 14.2 Å apart, and corrected them likewise. That changed their energies by −0.08 eV at +3, +0.06 eV at +2, +0.08 eV at −1 and −0.05 eV at −2. HSE06 wasn't run in that cell, and its energies at those charges are given the same changes. A still larger cell might move a level by up to as much again, either way.", "As the Fermi level rises through the gap, the defect's charge seems to go from +2 to −1, then −2. (+2/−1) isn't settled: at a charge of 0, a further hole may well be held like the one before it, but this method can't show by how much. Whatever that state's energy, the charges +1 and −1 cross 0.83 eV above the valence-band top and 2.11 eV below the conduction-band bottom, so the acceptor level is at least that deep. The charge of +2 may not be stable at all, since the state at a charge of 0 may lie lower. (−1/−2) lies 1.06 eV above the valence-band top and 1.88 eV below the conduction-band bottom.", "Counting from the valence-band top, the study from r²SCAN+rVV10's energies, in the same gap, has (+2/−1) unsettled at 0.54 eV; (−1/−2) at 1.48 eV. That study's energy at a charge of −1 isn't plain r²SCAN's, whose self-interaction tends to spread a carrier. The trapped hole's energy is taken from its orbital, as calculated in the same structure without that carrier. Not all of that study's levels are settled.", "At a charge of −2, its 4 nearest Se (at first 2.47 Å away) move about 0.1 Å inwards. At a charge of −1, with one unpaired electron and 67% of the atoms' spin on one Se, its 4 nearest Se (at first 2.47 Å away) move by up to 0.2 Å outwards and 0.1 Å inwards. At a charge of +2, one Se atom nearby moves 3.1 Å, into the empty site, and then has 3 Se at 2.46 to 2.60 Å.", "The defect's own relaxation in HSE06 gained 0.03 eV at +4, 0.02 eV at +3, 0.02 eV at +2, 0.02 eV at +1, 0.01 eV at −1 and 0.00 eV at −2. With self-interaction taken out, the study in r²SCAN traps a hole 1.48 eV from the valence-band top, at a charge of −1. Methods can differ by half an eV or more on such a carrier, even on one structure.", "At a charge of −1 the defect can capture an electron from the conduction-band bottom, which frees 1.88 eV. The atoms then move, by 4.2 amu^½ Å in mass-weighted distance, and give 0.46 eV to phonons, so the emission peaks at 1.42 eV. Of that relaxation, 0.12 eV is the correction for the cell's size, mostly for the ions' polarisation beyond it. The motion and its forces are only those within the cell. By the forces that set off that motion, the phonons' mean energy is 27 meV, and so the Huang–Rhys factor is 17. That makes the band 0.26 eV wide at half its height in the cold, and 0.38 eV at 300 K. The two states' parabolas cross 1.1 eV up, which is the classical barrier to capture without light. Any error in HSE06's gap passes into these energies. Stiff modes rule the phonons' mean energy, so the Huang–Rhys factor is a lower bound. In our one test, HSE06 put the emission of C in GaN 0.6 eV too low.", "At a charge of 0 at least one starting structure didn't settle, or rearranged the whole cell, and is left out. At a charge of 0 or above, the vacancy's holes can bond the anions around it in many ways. So further starting structures brought those anions together, or moved one towards the empty site. The most promising new structures, if any, were also relaxed in r²SCAN+rVV10, and count where it finds them clearly lower. A still lower one isn't ruled out.", "These further numbers aren't settled. A state at a charge of 0 isn't counted, since a carrier is held only weakly or loosely, and a distortion that wasn't calculated might trap it. If it is counted, then by HSE06's own states, at +4, +3, +2, +1, 0, −1 and −2, the metastable (0/−1) lies 0.80 eV above the valence-band top, and the uncounted state at a charge of 0 misses being stable by 0.04 eV.", "At a charge of +2 it has in effect become Se on Zn's site beside a vacancy of Se. No barrier to that change was calculated, so a plain vacancy may persist, with other levels. Only the nearest neighbours are listed, so longer bonds may be left out.", "HSE06 often makes so wide a gap too narrow, by a few tenths of an eV or, in the widest, by over 2 eV, so levels may lie further from one edge or both than is given, and one just inside the true gap may be missed.", "The remaining notes are on the crystal's structure and ground state.", "Another structure of this formula, one from Alexandria in space group Pna2_1, lies 6 meV per atom below the crystal."]}, "run_times": {"this_property": ["Our DFT code, r²SCAN single point, 2 runs (4 atoms): 5 s (96 k-points) and 6 s (392 k-points) on 4 vCPUs (AMD EPYC).", "Our DFT code, r²SCAN single point with band energies, 3 runs (4 atoms): from 4 s (96 k-points, bands at 3 k-points) to 8 s (96 k-points, bands at 78 k-points) on 4 vCPUs (AMD EPYC), summing to 17 s.", "Our DFT code, HSE06 single point with band energies (4 atoms, 108 k-points, bands at 1 k-point): 15 s on 16 vCPUs (AMD EPYC).", "Our DFT code, r²SCAN DFPT Γ-point phonons, permittivity and Born charges with their ground state (4 atoms, 150 k-points, further k-points of its own for the field's response): 31 s on 4 vCPUs (AMD EPYC).", "pydefect, finite-size charge corrections, 64 runs: 1 to 4 s each on 4 vCPUs, summing to 2.5 min.", "Its runs, timed or not, include those on the perfect crystal, and the semilocal search for the defect's structures."]}}